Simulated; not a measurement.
{"material": "amorphous La₀.₉Zr₀.₁O₁.₅₅ on In₂AsP", "family": "amorphous insulators on silicon, germanium and other cubic channels", "design": {"channel": "In2AsP", "host": "La", "guest": "Zr", "share": 0.1, "nitrogen": 0}, "what": "one cell of amorphous La₀.₉Zr₀.₁O₁.₅₅", "formula": "La32Zr4O56", "method": "Quenched from the melt with the learned potential PET-MAD, which also gave the vibrations, and relaxed with its cell in r²SCAN (our DFT code). The gap with vibrations is from one snapshot, so its difference from the gap at rest is noisy. A gap is at Γ. It passes over one filled level for every 20 anions, and up to as many empty ones that are spread over fewer than ten atoms. The optical permittivity is from r²SCAN in VASP.", "check_against_measurements": {"summary": "This method failed its check, against internal photoemission from one group on 12 channels and photoemission from seven groups on silicon. Between channels, a change in the insulator's conduction edge over the channel's valence edge was 0.68 eV off (root mean square), where 0.5 was allowed and predicting no change gives 0.70. A change of insulator was 0.69 eV off for electrons, against 0.64, and 0.87 for holes, against 0.92. Without silica, both were about twice as far off as predicting no change. Against internal photoemission, the conduction edges of insulators other than silica lay 0.5 eV too low on silicon, on average, and 0.5 eV too high on germanium. Barriers for holes were 0.7 eV too high on average, and Al₂O₃'s and HfO₂'s on silicon 0.9 to 2.3 eV too high. Nine of the alloy channels weren't compared, SiGe among them. The channel's gap, which the barrier for electrons subtracts, is unchecked, as are the density, the permittivity and the bonds.", "properties": {}}, "caveats": ["By our own rule, a cell is partly crystallised if its cations' strongest Bragg peak is over half a perfect crystal's. Glassy ones have 0.15 to 0.4 of it, and some lie between.", "The hybrid's gaps of these glasses can miss those of real films by about 2 eV either way. Silica's is 9.9 eV against a measured 8.9 (Afanas'ev and Stesmans, 2000)."], "quench_ps": 13.8, "partly_crystallised": true, "density_g_cm3": 6.198, "optical_permittivity_zz": 4.339, "gap_ev": {"r2scan": 3.834, "hse06": 4.819, "dielectric_dependent_pbe0": 5.39, "dielectric_dependent_pbe0_with_vibrations": 5.335}, "cations": {"La": {"anions_around": 6.531, "median_bond_angstrom": 2.455}, "Zr": {"anions_around": 5.75, "median_bond_angstrom": 2.113}}, "largest_force_left_ev_angstrom": 0.033, "structure_from_learned_potential": {"lattice_angstrom": [[11.484, 0.0, 0.0], [0.0, 11.484, 0.0], [0.0, 0.0, 11.484]], "sites_fractional": [["O", 0.3797, 0.1085, 0.5641], ["O", 0.249, 0.0958, 0.2593], ["Zr", 0.6693, 0.9754, 0.1197], ["La", 0.7294, 0.5417, 0.1932], ["O", 0.0376, 0.7523, 0.7604], ["La", 0.521, 0.2305, 0.6634], ["La", 0.176, 0.7115, 0.3504], ["La", 0.4854, 0.2277, 0.0262], ["O", 0.1938, 0.5332, 0.4751], ["O", 0.0293, 0.2534, 0.5065], ["O", 0.3883, 0.9455, 0.3702], ["O", 0.6295, 0.9496, 0.9486], ["O", 0.6492, 0.7297, 0.7814], ["La", 0.3529, 0.5664, 0.1256], ["La", 0.5757, 0.7281, 0.989], ["O", 0.0912, 0.2425, 0.0128], ["O", 0.047, 0.8871, 0.2845], ["O", 0.5006, 0.5357, 0.8918], ["O", 0.7851, 0.8762, 0.2099], ["La", 0.7249, 0.5489, 0.5214], ["La", 0.7651, 0.0927, 0.8425], ["O", 0.2296, 0.7315, 0.1319], ["O", 0.2454, 0.9412, 0.7649], ["Zr", 0.3826, 0.1363, 0.3832], ["O", 0.1358, 0.7841, 0.533], ["O", 0.9883, 0.6286, 0.3169], ["O", 0.6658, 0.3535, 0.1166], ["La", 0.8679, 0.803, 0.3935], ["O", 0.1663, 0.5413, 0.9614], ["O", 0.4846, 0.8441, 0.6592], ["La", 0.1801, 0.1031, 0.8916], ["O", 0.0236, 0.1289, 0.7484], ["O", 0.3695, 0.0648, 0.0028], ["O", 0.5535, 0.1867, 0.4306], ["O", 0.3369, 0.2204, 0.7956], ["La", 0.016, 0.3972, 0.9095], ["La", 0.206, 0.2219, 0.6151], ["O", 0.9091, 0.9887, 0.4874], ["O", 0.5287, 0.8705, 0.1583], ["O", 0.8034, 0.7267, 0.5905], ["La", 0.6971, 0.4271, 0.9028], ["Zr", 0.6761, 0.8558, 0.65], ["O", 0.1512, 0.9457, 0.013], ["O", 0.3697, 0.6445, 0.329], ["La", 0.467, 0.6445, 0.7129], ["La", 0.2193, 0.2814, 0.1723], ["La", 0.9718, 0.9139, 0.1011], ["O", 0.9226, 0.4763, 0.5348], ["O", 0.7397, 0.6069, 0.9961], ["La", 0.3195, 0.931, 0.1494], ["La", 0.0449, 0.4179, 0.3834], ["La", 0.9166, 0.3127, 0.6595], ["O", 0.2756, 0.2767, 0.4265], ["La", 0.1931, 0.7622, 0.8972], ["La", 0.3904, 0.4716, 0.4439], ["La", 0.0944, 0.5975, 0.6389], ["O", 0.9772, 0.7466, 0.9988], ["O", 0.4273, 0.4155, 0.6413], ["La", 0.8525, 0.7045, 0.8318], ["O", 0.8239, 0.9117, 0.7489], ["La", 0.8715, 0.2444, 0.1257], ["La", 0.0178, 0.936, 0.6594], ["O", 0.3997, 0.7954, 0.9164], ["La", 0.5395, 0.762, 0.3449], ["La", 0.3097, 0.9065, 0.562], ["La", 0.7333, 0.0937, 0.4834], ["La", 0.4512, 0.9688, 0.8274], ["O", 0.1932, 0.4806, 0.2263], ["O", 0.157, 0.0388, 0.5354], ["O", 0.8265, 0.0543, 0.0442], ["La", 0.0578, 0.0831, 0.3724], ["O", 0.9159, 0.4453, 0.1005], ["O", 0.6269, 0.0309, 0.6914], ["La", 0.0436, 0.5996, 0.1211], ["O", 0.7324, 0.2491, 0.6251], ["O", 0.6239, 0.4343, 0.3607], ["O", 0.7768, 0.2125, 0.317], ["O", 0.8434, 0.2785, 0.9084], ["La", 0.3137, 0.431, 0.8352], ["O", 0.5989, 0.2351, 0.8588], ["O", 0.5497, 0.6251, 0.165], ["O", 0.4339, 0.2657, 0.2474], ["O", 0.2682, 0.6265, 0.7435], ["O", 0.8631, 0.4978, 0.7907], ["O", 0.5314, 0.6208, 0.5206], ["O", 0.7242, 0.6621, 0.3569], ["Zr", 0.6134, 0.2786, 0.2843], ["O", 0.604, 0.1241, 0.1678], ["O", 0.348, 0.3742, 0.0328], ["O", 0.0318, 0.2509, 0.2546], ["O", 0.1231, 0.3933, 0.7314], ["O", 0.6719, 0.8929, 0.4735]]}, "structure_after_r2scan": {"lattice_angstrom": [[11.412, -0.003, -0.037], [-0.003, 11.307, -0.1], [-0.037, -0.1, 11.849]], "sites_fractional": [["O", 0.3852, 0.1149, 0.5563], ["O", 0.2597, 0.0907, 0.2524], ["Zr", 0.6696, 0.972, 0.1203], ["La", 0.7264, 0.5401, 0.188], ["O", 0.0356, 0.7497, 0.761], ["La", 0.5255, 0.2304, 0.666], ["La", 0.1816, 0.719, 0.357], ["La", 0.4913, 0.2342, 0.0274], ["O", 0.1984, 0.5289, 0.4762], ["O", 0.0294, 0.2584, 0.5101], ["O", 0.3847, 0.9389, 0.378], ["O", 0.6309, 0.9373, 0.9531], ["O", 0.6483, 0.7193, 0.7705], ["La", 0.3465, 0.5681, 0.13], ["La", 0.5712, 0.7208, 0.9821], ["O", 0.0887, 0.2458, 0.0127], ["O", 0.045, 0.8919, 0.2912], ["O", 0.5023, 0.524, 0.8708], ["O", 0.7872, 0.8797, 0.2116], ["La", 0.7306, 0.5485, 0.5105], ["La", 0.776, 0.0876, 0.8462], ["O", 0.2218, 0.7381, 0.1434], ["O", 0.2474, 0.9405, 0.7717], ["Zr", 0.3871, 0.1328, 0.3797], ["O", 0.143, 0.7861, 0.538], ["O", 0.9932, 0.6324, 0.3207], ["O", 0.6709, 0.3432, 0.1189], ["La", 0.8669, 0.8073, 0.3907], ["O", 0.1662, 0.5478, 0.969], ["O", 0.4834, 0.8434, 0.6666], ["La", 0.1723, 0.1065, 0.8852], ["O", 0.9897, 0.1148, 0.7641], ["O", 0.3666, 0.0744, 0.9967], ["O", 0.5569, 0.1836, 0.4227], ["O", 0.3299, 0.221, 0.7904], ["La", 0.0126, 0.4055, 0.9153], ["La", 0.2197, 0.2422, 0.6075], ["O", 0.9106, 0.9929, 0.4903], ["O", 0.5321, 0.8621, 0.1584], ["O", 0.8035, 0.7331, 0.5808], ["La", 0.6978, 0.4248, 0.8934], ["Zr", 0.6747, 0.855, 0.6479], ["O", 0.1488, 0.951, 0.0097], ["O", 0.3727, 0.6435, 0.3274], ["La", 0.467, 0.6336, 0.6986], ["La", 0.2207, 0.2759, 0.1717], ["La", 0.9767, 0.9188, 0.1089], ["O", 0.9303, 0.4837, 0.5388], ["O", 0.739, 0.6034, 0.9903], ["La", 0.3261, 0.9309, 0.1363], ["La", 0.0454, 0.4209, 0.3823], ["La", 0.9183, 0.3179, 0.6594], ["O", 0.2682, 0.2668, 0.416], ["La", 0.1875, 0.7633, 0.8987], ["La", 0.3917, 0.4628, 0.4301], ["La", 0.0987, 0.5993, 0.6373], ["O", 0.9744, 0.7511, 0.001], ["O", 0.409, 0.4029, 0.6245], ["La", 0.8501, 0.707, 0.8343], ["O", 0.8203, 0.9035, 0.7507], ["La", 0.8782, 0.2443, 0.1253], ["La", 0.0128, 0.9341, 0.6584], ["O", 0.3904, 0.8062, 0.9403], ["La", 0.5391, 0.7682, 0.344], ["La", 0.3134, 0.9162, 0.5708], ["La", 0.7348, 0.0986, 0.4843], ["La", 0.4509, 0.9702, 0.8366], ["O", 0.1927, 0.4784, 0.2305], ["O", 0.1565, 0.0476, 0.5527], ["O", 0.8253, 0.0525, 0.0455], ["La", 0.0653, 0.0861, 0.3835], ["O", 0.9184, 0.4486, 0.1104], ["O", 0.6348, 0.0349, 0.6886], ["La", 0.0428, 0.6083, 0.128], ["O", 0.7256, 0.2745, 0.6188], ["O", 0.6494, 0.4287, 0.3524], ["O", 0.7759, 0.1891, 0.3065], ["O", 0.8433, 0.2819, 0.9161], ["La", 0.3103, 0.4308, 0.8422], ["O", 0.5972, 0.2271, 0.8595], ["O", 0.5453, 0.6143, 0.1506], ["O", 0.4352, 0.2835, 0.2564], ["O", 0.2704, 0.6236, 0.7506], ["O", 0.8643, 0.4969, 0.791], ["O", 0.5321, 0.6118, 0.5146], ["O", 0.7222, 0.6648, 0.3499], ["Zr", 0.6186, 0.2715, 0.2794], ["O", 0.5822, 0.1146, 0.1683], ["O", 0.3464, 0.3759, 0.0341], ["O", 0.0352, 0.2453, 0.2581], ["O", 0.1177, 0.3903, 0.7398], ["O", 0.6661, 0.8983, 0.4764]]}, "run_times": ["r²SCAN and HSE06 on the channel's crystal in our DFT code (8 atoms): 118 s on 16 vCPUs (AMD EPYC).", "melt, quench and vibrations of the glass with PET-MAD, 6 runs (92 atoms): 1,346 to 2,226 s each on 4 vCPUs (AMD EPYC).", "r²SCAN relaxation of the glass in our DFT code, 6 runs (92 atoms): 296 to 988 s each on 16 vCPUs (AMD EPYC, Intel Xeon).", "levels of the glass in our DFT code, once with HSE06 and twice with dielectric-dependent PBE0, 6 runs (92 atoms): 270 to 587 s each on 16 vCPUs (AMD EPYC, Intel Xeon).", "melt and quench of the insulator on the channel with PET-MAD, 10 runs (230 atoms): 666 to 1,127 s each on 16 vCPUs (AMD EPYC, Intel Xeon).", "r²SCAN relaxation of the stack in our DFT code, 10 runs (230 atoms): 322 to 1,044 s each on 16 vCPUs (AMD EPYC, Intel Xeon)."]}